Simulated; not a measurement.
{"formula": "CdZnSi2As4", "space_group": "I-4", "property": "surface energy and band edges", "of": {"face": "(1 0 1)", "terminations": ["Cd, with As at 0.67 Å beneath it as cut", "As, with Si at 0.53 Å and As at 1.24 Å beneath it as cut"]}, "method": {"name": "r²SCAN on a slab", "program": "dft"}, "notes": ["The cut breaks 5.6 Cd–As (2.61 Å), 2.8 Si–As (2.37 Å) and 2.8 Zn–As (2.48 Å) bonds per nm², for the two new faces together.", "The slab's two sides differ, so its energy and stress are their means, and any pair of numbers is in the order of the terminations.", "The slab is bare and stoichiometric. A learned potential (PET-OMat) chose its cut.", "The remaining notes are on the crystal's structure and ground state.", "The gap in r²SCAN is typically 20 to 30% too narrow, by our tests."], "caution": "Some of these results are doubtful; see the notes after them.", "values": {"mean_surface_energy_J_per_m2": null, "ionisation_energy_eV": null, "electron_affinity_eV": null}, "structure": {"cell": {"a": 5.754, "c": 10.965}, "sites": [["Cd", "2a", 0, 0, 0], ["Zn", "2c", 0, 0.5, 0.25], ["Si", "2b", 0, 0, 0.5], ["Si", "2d", 0, 0.5, 0.75], ["As", "8g", 0.2232, 0.2391, 0.63]], "relaxed_in": "r²SCAN", "starting_structure": "a calculated one from the Open Quantum Materials Database", "slab": {"atoms": 32, "thickness_A": 20.4, "surface_cell": {"a": 5.75, "b": 6.83, "gamma": 114.9}}}, "ground_state": {"method": "r²SCAN", "program": "dft", "energy_above_hull_meV_per_atom": 12, "magnetic_order": "none"}, "notes_on_the_results": {"notes": ["As cut, the slab has an electric field inside, from a polar cut or from charge that passes between its sides, and it wasn't relaxed. Another termination of this face needn't have one. Such a field tilts a slab's levels, and makes its energy depend on its thickness. So its figures are unreliable, and none is given as a value."], "on_the_method": {"known_error": "None applies, since it gives no value."}}, "run_times": {"this_property": ["The learned potential PET-OMat, first guess at the structure, which DFT may not use (8 atoms): 8 s on 4 vCPUs (Intel Xeon).", "The learned potential PET-OMat, screening and relaxations of candidate slabs, 4 runs (at most 128 atoms): from 57 s (1 face) to 4.9 min (14 faces) on 16 vCPUs (AMD EPYC), summing to 9.0 min.", "r²SCAN single point, 20 runs: from 17 s (16 atoms, 105 k-points) to 2.6 min (64 atoms, 49 k-points, cell with vacuum) on 16 vCPUs (AMD EPYC), summing to 18 min.", "r²SCAN single point, 9 runs: from 10 s (8 atoms, 54 k-points) to 51 s (32 atoms, 8 k-points, cell with vacuum) on 4 vCPUs (AMD EPYC), summing to 3.8 min.", "r²SCAN relaxation in a fixed cell, 8 runs (cell with vacuum): from 23 s (32 atoms, 6 k-points, 5 steps) to 95 s (64 atoms, 8 k-points, 7 steps) on 16 vCPUs (AMD EPYC), summing to 6.8 min.", "r²SCAN single point with band energies, 4 runs (cell with vacuum): from 61 s (40 atoms, 9 k-points, bands at 20 k-points) to 3.1 min (64 atoms, 15 k-points, bands at 22 k-points) on 16 vCPUs (AMD EPYC), summing to 8.3 min.", "r²SCAN single point with band energies, 2 runs (8 atoms, bands at 1 k-point): 8 s (75 k-points) and 8 s (4×4×4 k-mesh) on 4 vCPUs (AMD EPYC).", "HSE06 single point with band energies (8 atoms, 75 k-points, bands at 4 k-points): 33 s on 16 vCPUs (AMD EPYC).", "HSE06 single point, 4 runs (cell with vacuum): from 27 s (24 atoms, 4 k-points) to 3.4 min (48 atoms, 6 k-points) on 16 vCPUs (AMD EPYC), summing to 8.7 min.", "Together these used 14 vCPU-hours.", "These runs were for 7 cuts of its faces together."]}}